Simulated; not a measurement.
{"formula": "CaTi4O8", "space_group": "P-1", "property": "effective masses", "method": {"name": "r²SCAN+U without spin–orbit coupling or phonons, as the bare bands' conductivity masses, averaged over each edge's carriers at 300 K", "program": "The DFT code and BoltzTraP2 26.3.1"}, "notes": ["A carrier's mass is the harmonic mean over directions.", "The distance to the next band is the least at one k-point, among the states within 0.1 eV of the edge.", "The moments are held in their order, which a real crystal may have lost at 300 K. Another order, even of nearly the same energy, can halve or double a heavy mass.", "Values are capped at 50 mₑ. A heavier mass is only rough, and the interpolation's noise can make it far too light.", "These masses can depend strongly on the U, and with the same U two codes differed by a quarter in one of our tests. Real carriers in such a crystal may hop as small polarons, which are left out.", "Coordinates of k are in the reciprocal axes of the conventional cell.", "The remaining notes are on the crystal's structure and ground state.", "r²SCAN+U can choose the wrong magnetic order, or give one to a crystal that really has none.", "A U can give moments to a compound with one d electron that really has none, as it does the metal SrVO₃, and VO₂, whose ions really pair.", "With a U, an order of the d orbitals can distort a crystal far more than it really does."], "caution": "Some of these results are doubtful; see the notes after them.", "values": {"electron_mass_mₑ": 2.1, "electron_masses_by_direction_mₑ": {"along b": 0.92, "at 8° from the normal to the ab plane": 4.7, "at 10° from the normal to the bc plane": 11}, "electron_density_of_states_mass_mₑ": 3.1, "effective_density_of_conduction_states_at_300_K_per_cm3": 1.3e+20, "conduction_bottom_at": "Γ", "distance_to_the_next_conduction_band_of_its_spin_eV": 0.11, "hole_mass_mₑ": 9.4, "hole_masses_by_direction_mₑ": {"at 27° from the normal to the bc plane": 3.3, "at 27° from b": "over 50", "at 5° from the normal to the ab plane": "over 50"}, "hole_density_of_states_mass_mₑ": 18, "effective_density_of_valence_states_at_300_K_per_cm3": 1.9e+21, "valence_top_at": "zone-boundary point k = (0.5, 0, 0)", "distance_to_the_next_valence_band_of_its_spin_eV": "over 3"}, "structure": {"cell": {"a": 5.997, "b": 6.018, "c": 6.263, "alpha": 61.53, "beta": 77.96, "gamma": 60.61}, "sites": [["Ca", "1a", 0, 0, 0], ["Ti", "2i", 0.0105, 0.7138, 0.5636], ["Ti", "2i", 0.4983, 0.2478, 0.5059], ["O", "2i", 0.1543, 0.3153, 0.695], ["O", "2i", 0.1563, 0.8399, 0.6918], ["O", "2i", 0.303, 0.6902, 0.3324], ["O", "2i", 0.32, 0.1929, 0.3149]], "relaxed_in": "r²SCAN+U (U = 1.4 eV on Ti)", "starting_structure": "a calculated one from the Alexandria database"}, "ground_state": {"method": "r²SCAN+U", "program": "dft", "energy_above_hull_meV_per_atom": 76, "magnetic_order": "antiferromagnetic"}, "notes_on_the_results": {"notes": ["Holes, whose edge lies at the zone-boundary point k = (0.5, 0, 0): 3.34 mₑ at 27° from the normal to the bc plane, 55 at 27° from b and 610 at 5° from the normal to the ab plane, with a harmonic mean of 9.39. Their density-of-states mass, with all bands and valleys, is 17.6 mₑ. At the edge's own wavevector, the next band of its spin lies 3.13 eV lower. Among the states within 0.1 eV of the edge, that vertical distance falls to about 3.05 eV.", "HSE06 puts the valence top at zone-boundary point k = (0.5, 0, −0.5), so the holes' masses may differ from these.", "The gap of these bands, 0.86 eV, is well under HSE06's, 1.61, but HSE06 can overstate the gaps of such compounds, so either may be the nearer.", "The remaining notes are on the crystal's structure and ground state.", "The crystal's relaxation began in space group C2/m with 13 atoms in the primitive cell, and didn't keep that symmetry.", "Against the structure on which the magnetic orders were first compared, the lowest one's relaxation shifts atoms by up to 0.07 Å."], "on_the_method": {"known_error": "We have no test on magnets or on bands as narrow as its holes', whose masses depend strongly on the functional and the U, and whose real carriers often hop as small polarons."}}, "run_times": {"this_property": ["r²SCAN+U single point with band energies, 6 runs (13 atoms, 216 k-points, spin-polarised): from 21 s (bands at 1 k-point) to 54 s (bands at 320 k-points) on 16 vCPUs (AMD EPYC), summing to 3.9 min.", "BoltzTraP2, band interpolation and Boltzmann transport (13 atoms, 6 bands, 625 irreducible k-points): 20 s on 4 vCPUs (AMD EPYC).", "Together these used 64 vCPU-minutes."]}}